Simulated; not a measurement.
{"formula": "RbAg2MoBr8", "space_group": "P-1", "property": "magnetic ground state among collinear orders", "method": {"name": "r²SCAN+U+rVV10 (U = 2.7 eV on Mo)", "program": "dft", "known_error": "On oxides and halides with a U in our tests, it told rightly whether a magnet has a net moment or is an antiferromagnet in 158 of 184, missed measured ordered moments by 0.3 μB on average, and gave an order to 10 of 11 that really have none. Its competing phases and elements may have used any of our builds. Put on one zero, their energies agreed within 0.13 meV per atom in nine of ten, but about one magnetic run in fifty ended in another state."}, "notes": ["The moments are spins alone, and a site's is that within a sphere whose radius is about 0.4 of its atom's shortest bond. That holds only a third to three quarters of a 4d or 5d ion's spin.", "A label such as Br2 counts that element's sites, in the structure's order.", "The polarisation is averaged over about 0.1 eV."], "caution": "Some of these results are doubtful; see the notes after them.", "structure": {"cell": {"a": 6.817, "b": 6.326, "c": 8.276, "alpha": 78.01, "beta": 84.77, "gamma": 84.9}, "sites": [["Rb", "1a", 0, 0, 0], ["Ag", "2i", 0.4548, 0.5072, 0.7562], ["Mo", "1g", 0, 0.5, 0.5], ["Br", "2i", 0.0373, 0.567, 0.793], ["Br", "2i", 0.1687, 0.845, 0.3763], ["Br", "2i", 0.3432, 0.2785, 0.5239], ["Br", "2i", 0.4976, 0.2181, 0.047]], "relaxed_in": "r²SCAN+U+rVV10 (U = 2.7 eV on Mo)", "starting_structure": "a calculated one from the Alexandria database"}, "values": {"magnetic_order": "ferromagnetic", "kind_of_order_is_decided_in_this_method": false, "net_moment_μB_per_formula_unit": 2.27, "magnetisation_T": 0.076, "site_moments_μB": {"Mo": 2.03, "Br2": -0.09, "Br3": -0.06}, "spin_polarisation_at_fermi_level_percent": 38, "list_of_orders": [{"order": "parallel spins", "energy_meV_per_magnetic_atom": 0}, {"order": "spins opposed in none of the Mo–Mo pairs at 6.33 Å, none at 6.82 Å and all at 8.28 Å", "energy_meV_per_magnetic_atom": 4.4}, {"order": "spins opposed in none of the Mo–Mo pairs at 6.33 Å, half at 6.82 Å and all at 8.28 Å", "energy_meV_per_magnetic_atom": 9.7}, {"order": "spins opposed in none of the Mo–Mo pairs at 6.33 Å, all at 6.82 Å and all at 8.28 Å", "energy_meV_per_magnetic_atom": 12.6}, {"order": "spins opposed in all of the Mo–Mo pairs at 6.33 Å, none at 6.82 Å and none at 8.28 Å", "energy_meV_per_magnetic_atom": 39}]}, "ground_state": {"method": "r²SCAN+U+rVV10", "program": "dft", "energy_above_hull_meV_per_atom": 71}, "notes_on_the_results": {"notes": ["A second start reached a lower form with another magnetic state, so the kind of order isn't decided.", "By their coarse meshes of k-points, the list's energies can be several meV off.", "The crystal's relaxation moved far from the starting structure.", "Started from a learned potential's guess instead, DFT relaxes the crystal into another form, with space group P-1 and 30.44 Å³ per atom, which is 13 meV per atom lower, and which the energy above the hull doesn't count. That form is antiferromagnetic, with moments of up to 2.27 μB within atomic spheres.", "The magnetic order is undecided, since the lowest states are too close to rank with confidence. One of them has opposed spins and no net moment, and the values are for another.", "This is the lowest state found from 16 collinear starts. The list's distances and energies, per Mo, are from rougher runs with fewer k-points, on the structure relaxed from parallel spins. With the full k-points, and relaxed only where that promised a gain, the best other state lies 3.3 meV per Mo higher. The list leaves out further states, from +12.7 up.", "The electrons with a U may settle in several states, and this is the lowest that a search found in this cell.", "The crystal comes out as a metal with its U, which suits insulators: a U favours moments, and an order of charges or orbitals that would open a gap can be missed."]}}